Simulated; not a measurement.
{"formula": "Ca2Pd2Sn3", "space_group": "C2/m", "property": "optical response and colour of a metal", "method": {"name": "r²SCAN", "program": "dft", "known_error": "In our tests on 21 metals, its reflectance near 633 nm missed the measured one by 4 percentage points in the median, but by 19 to 28 in copper, TiN and AuAl₂, and in an earlier test by 38 in VN."}, "notes": ["The spectrum is that of independent particles, without local fields or spin–orbit coupling. The free electrons' damping isn't calculated, but taken as 0.1 eV. The transitions between bands are smeared by 0.1 eV, and their lifetimes, which would smooth peaks and dips, are left out.", "A reflectance is a flat surface's at normal incidence, and the colour is that of its mirror reflection in daylight. They and ε are means over polarisations. The film is free-standing and has that mean ε, and the sunlight is AM1.5G. The sphere is far smaller than the wavelength, and a value for a range is a mean over photon energy.", "The lowest plasmon is taken as the first energy at which ε₁ rises through zero with an ε₂ under 2, or under 5 if that zero is sharp. The strongest peak of energy loss can lie far higher. Over 8 eV ε₁ often grazes zero, so the plasmon can be many eV wide, and another zero could have counted. Its energy hasn't been tested against measurement."], "structure": {"cell": {"a": 10.981, "b": 4.397, "c": 7.445, "beta": 115.55}, "sites": [["Ca", "4i", 0.3518, 0, 0.2106], ["Pd", "4i", 0.3678, 0, 0.7791], ["Sn", "2a", 0, 0, 0], ["Sn", "4i", 0.1249, 0, 0.4541]], "relaxed_in": "r²SCAN", "starting_structure": "a calculated one from the Alexandria database"}, "values": {"unscreened_plasma_energy_of_free_electrons_eV": 4.46, "least_unscreened_plasma_energy_over_polarisations_eV": 4.2, "polarisation_of_plasmon_and_onset": "in the direction in which the crystal conducts best", "lowest_plasmon_eV": 12.8, "interband_onset_eV": null, "reflectance_percent": {"450 nm": 52, "550 nm": 54, "633 nm": 56, "650 nm": 56}, "permittivity_at_633_nm": {"ε1": -4.1, "ε2": 18}, "interband_ε2": {"0.5 eV": 45, "0.75 eV": 38, "1 eV": 25, "1.25 eV": 21, "1.5 eV": 21, "2 eV": 17, "3 eV": 8.8, "5 eV": 7.1}, "plasmonic_quality_−ε1/ε2_at_633_nm": 0.22, "colour_CIELAB": {"L*": 79, "a*": 2, "b*": 2, "C*": 3}, "sunlight_absorbed_by_an_opaque_piece_percent": 41, "daylight_through_a_10_nm_film_percent": 29, "width_of_hyperbolic_range_eV": 0.0, "absorption_of_a_small_sphere_in_water_um2_per_um3": {"400 to 700 nm": 21, "700 to 1350 nm": 6.5}, "mean_interband_ε2_from_800_to_2500_nm": 29}, "ground_state": {"method": "r²SCAN", "program": "dft", "energy_above_hull_meV_per_atom": 71, "magnetic_order": "none"}, "notes_on_the_results": {"notes": ["The free electrons' plasma energy is 4.46 eV (4.9 perpendicular to the bc plane, 4.2 along c and 4.2 along b). The plasmon is given for light polarised in the direction in which the crystal conducts best. With the transitions between bands, the lowest plasmon lies at 12.80 eV, where that polarisation's ε₁ rises through zero and ε₂, with the free electrons' part, is 0.71.", "For light polarised in the direction in which the crystal conducts best, the ε₂ of the transitions between bands is already over 1 at 0.3 eV, the lowest energy that is looked at, so no onset is given. A clear window, in which it stays under 1 just above the plasmon, is looked for only where the plasmon lies under 5 eV.", "At 633 nm, depending on the polarisation, the reflectance runs from 53 to 62%, a contrast of 9 points.", "The absorption of a small sphere of it in water has no strong, clear peak between 0.5 and 5 eV, but rises to 68 μm² per μm³ by 5 eV. The sphere's plasmon needs ε₁ near −3.5 and a small ε₂.", "From 3.22 eV to 4.04 eV, ε₁ is negative for one polarisation and positive for another, and that is the widest of several such stretches. But to count as hyperbolic it has to be larger in size than ε₂ in both, and no such range is 0.05 eV wide. Within that stretch it comes nearest at 3.36 eV, where ε is −3.9 + 7.8i at 57° from a and 0.61 + 8.5i along b."]}, "run_times": {"this_property": ["r²SCAN single point with independent-particle optics (7 atoms, 400 k-points, 200-point k-mesh for the optics, 116 bands, k·p interpolation between the k-points): 1.8 min on 4 vCPUs (AMD EPYC)."]}}